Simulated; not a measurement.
{"formula": "Sr7Ca", "space_group": "Fm-3m", "property": "plasma frequency and Fermi velocity", "method": {"name": "r²SCAN", "program": "The DFT code and BoltzTraP2 26.3.1", "known_error": "In our tests on 28 metals, its plasma frequencies missed the measured ones by 13% in the median and were mostly too high, most of all in the magnets Fe and FeSn, at 1.7 and 2.6 times the measured."}, "notes": ["BoltzTraP2 interpolated the bands from 328 irreducible k-points. The sums over the Fermi surface are at 300 K, without spin–orbit coupling. The plasma frequency is Drude's, unscreened. All electrons are taken to have one mean free path λ, which isn't calculated. Correlations that make electrons heavier are left out.", "These are the figures of the magnetic order that is given, and can change much with that order."], "caution": "The crystal's structure or ground state is in some doubt; see the notes after the results.", "values": {"plasma_frequency_eV": 3.3, "rms_fermi_velocity_1e5_m_per_s": 5.85, "resistivity_times_mean_free_path_1e-16_ohm_m2": 27.1, "spin_polarisation_of_current_percent": 12}, "structure": {"cell": {"a": 12.096}, "sites": [["Sr", "4a", 0, 0, 0], ["Sr", "24d", 0, 0.25, 0.25], ["Ca", "4b", 0.5, 0.5, 0.5]], "relaxed_in": "r²SCAN", "starting_structure": "a calculated one from the Alexandria database"}, "ground_state": {"method": "r²SCAN", "program": "dft", "energy_above_hull_meV_per_atom": 14, "magnetic_order": "ferromagnetic"}, "notes_on_the_results": {"notes": ["The mean plasma frequency is 2.47 eV for the majority spin and 2.19 eV for the minority spin, which add in squares. In these sums the two spins have 0.33 and 0.35 states per eV and atom, with root-mean-square velocities of 6.30 and 5.39 × 10⁵ m/s. With one relaxation time, the current's spin polarisation is 12%, in favour of the majority spin.", "The remaining notes are on the crystal's structure and ground state.", "DFT often gives a metal weak moments that the real one lacks, so this one's may not be real."]}, "run_times": {"this_property": ["r²SCAN single point with band energies, 9 runs (8 atoms, 6×6×6 k-mesh, spin-polarised): from 17 s (bands at 16 k-points) to 43 s (bands at 320 k-points) on 16 vCPUs (AMD EPYC), summing to 4.7 min.", "BoltzTraP2, band interpolation and Boltzmann transport, 5 runs (8 atoms): from 6 s (19 bands, 16 irreducible k-points) to 13 s (20 bands, 328 irreducible k-points) on 4 vCPUs (AMD EPYC), summing to 42 s.", "Together these used 77 vCPU-minutes."]}}